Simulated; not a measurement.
{"formula": "Mg3Cu4Al2", "space_group": "C2/m", "property": "Bader charges", "method": {"name": "r²SCAN, with Bader's analysis of the density", "program": "our DFT code", "known_error": "In our tests on over 100 crystals, our DFT code's and VASP's mean charges of an element differed by 0.01 e in the median, and by about 0.3 e at most, in perchlorates, where our DFT code's match a calculation with all the electrons."}, "notes": ["A Bader charge is not an oxidation state: in a salt it's usually smaller, and in an alloy it also counts how the atoms share the space.", "Our own script averages the atoms' charges, and gives any maximum of the density on a bond between two like atoms of a non-metal or metalloid to those atoms.", "Electrons between the atoms, as in an electride, count as an atom's unless the density has a maximum there."], "caution": "The crystal's structure or ground state is in some doubt; see the notes after the results.", "structure": {"cell": {"a": 9.074, "b": 4.14, "c": 7.782, "beta": 96.92}, "sites": [["Mg", "2a", 0, 0, 0], ["Mg", "4i", 0.3804, 0, 0.6093], ["Cu", "4i", 0.0883, 0, 0.6309], ["Cu", "4i", 0.2702, 0, 0.9134], ["Al", "4i", 0.3091, 0, 0.2291]], "relaxed_in": "r²SCAN", "starting_structure": "a calculated one from the Alexandria database"}, "values": {"mean_charges_e": {"Mg": 1.56, "Cu": -1.69, "Al": 1.04}, "mean_basin_volumes_Å3": {"Mg": 6.6, "Cu": 24.6, "Al": 13.4}}, "ground_state": {"method": "r²SCAN", "program": "our DFT code", "energy_above_hull_meV_per_atom": 103, "magnetic_order": "none"}, "notes_on_the_results": {"notes": ["The remaining notes are on the crystal's structure and ground state.", "The crystal lies 103 meV per atom above another structure of this formula, one from the Materials Project in space group C2/m too but with its atoms arranged differently."]}, "run_times": {"this_property": ["Our DFT code, r²SCAN single point with Bader charges (9 atoms, 675 k-points): 29 s on 16 vCPUs (Intel Xeon)."]}}